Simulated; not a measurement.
{"fragment": "HF", "formula": "HF", "covered_by": "F*, 12 in the cell, or 11.8 a nm²", "face": "Ru(0001)", "about": "Part of a network of reactions for the thermal atomic layer deposition of Ru on itself. The slab was cut from the crystal at rev-vdW-DF2's lattice (a = 2.711, c = 4.276 Å), and is 6.4 Å thick, with its lowest 50% of atoms held. In rev-vdW-DF2's tests of this slab with Cl, CO and an adatom, a finer k-mesh than the energies' moved an energy of adsorption by up to 0.01 eV (0.5%), a wider cell (where the site was the same) by 0.01 eV (0.6%), and more held layers by 0.07 eV (3.3%), where the percentages are of those energies' mean size.", "method": "Plane-wave PAW DFT in our DFT code. rev-vdW-DF2 made the structures and vibrations, from starts that learned potentials proposed, and r²SCAN+rVV10, optB88-vdW and RPBE are single points on those structures. optB88-vdW is close kin to rev-vdW-DF2, so their agreement shows little. RPBE has no dispersion, so it binds large fragments too weakly, to the slab and to each other. A star marks what is adsorbed. Energies are electronic, with no zero-point energy unless they say so. PET-MAD ran with D3 dispersion. The slab is Ru64, with its lowest 32 atoms held, in a cell of 1.02 nm² by 22.5 Å, with a dipole correction. Its k-mesh is 2×2 shifted for structures and 3×3 shifted for energies, which are extrapolated from a Gaussian smearing of 0.2 eV. Each energy had a search for lower electronic states. rev-vdW-DF2's also tested for a magnet, and the other methods have spin only where it found one. In a bond or a structure the slab's atoms are marked (s) and the layer's (l), and z is from the slab's highest atom under the layer alone. Atoms count as bonded within 1.22 times the sum of their covalent radii plus 0.1 Å, and hollows of different stacking aren't told apart. Wavenumbers are with the slab held still, so by the reduced mass the stretch of a bond to one of its atoms is too low, by up to about half where that atom is much the lighter. The layer is held still too, so the stretch of a heavy atom's bond to one of its light atoms can be several times too low. The layer's copies are spectators, and whatever the equation names is added to them. Every structure has that same count, which stay whole on the slab but are arranged anew, and its energy is taken against the layer alone, as its own search arranged it, which needn't be the lowest way. What is added can squeeze the spectators into the rest of a small cell, which can cost more than on a wide face at this coverage. Only a metal atom that is added, bare or in a complex, may bond to spectators, and not if one of its ligands is their like. Any other bond to one counts as another species, and so as another step. Whether such a layer would form, or last at a process's temperature, isn't tested here.", "the_layer_alone_in_rev-vdW-DF2": {"copies_by_their_bonds": {"F to 3 Ru": 8, "F to 1 Ru": 4}}, "known_errors": ["Against 9 binding energies of H, O and small molecules on Ru, Rh and Ir, derived from measurements, the mean absolute error was 0.33 eV (29% of the mean size) in rev-vdW-DF2, 0.49 (43%) in r²SCAN+rVV10, 0.33 (29%) in optB88-vdW and 0.29 (25%) in RPBE. In rev-vdW-DF2, all of them were too strong. RPBE's error is mostly that of NH₃ and two alkanes, which it binds too weakly or not at all. In rev-vdW-DF2, 7 differences between them of over 0.2 eV (0.61 on average) were 25% off, and 100% had the right sign. So rev-vdW-DF2 missed our pass mark (0.2 eV and 25%, with differences under 50% off and 85% right in sign). Trends between faces are barely tested. No measured case had a halogen, a precursor or a large ligand, or was on Mo or a compound.", "That check is of clean faces. Among spectators only two values were checked, water's binding among O on Ru and CO's barrier to burning among O on Rh (with 0.44 of a layer, against the measured 0.5), and the mean absolute error was 0.18 eV (20% of the mean size) in rev-vdW-DF2, 0.33 (37%) in r²SCAN+rVV10, 0.18 (21%) in optB88-vdW and 0.27 (30%) in RPBE. These are too few for a pass.", "A lower arrangement may exist. A fragment that is no step's reactant has seldom had such a start.", "Of 161 random states and tops on covered faces, a search twice as long from another seed found one lower by over 0.1 eV for 29 (18%), by 1.12 eV at most, and only a higher one for 25. It found one for 1 of the 2 that had none.", "In 14 random cases with no spin in the narrower cells, VASP's r²SCAN+rVV10 gave the saddles' heights over their two ends within 0.008 eV of this program's on average (1.0% of their mean size), and 0.04 eV at worst."], "search": "The learned potential PET-MAD relaxed 72 starts, and then 32 changes to the lowest. Some were set aside, as it bonded to a spectator (15 starts). Another learned potential relaxed the lowest again. DFT relaxed 6 of the proposed structures.", "reaction": "HF(g) → HF*", "its_energy_eV": {"covered": {"rev-vdW-DF2": -0.66, "r²SCAN+rVV10": -0.72, "optB88-vdW": -0.66, "RPBE": -0.17, "range": "0.55 eV, 100% of their mean size (0.06 eV without RPBE)", "signs": "agree"}, "clean": {"rev-vdW-DF2": -0.22, "r²SCAN+rVV10": -0.33, "optB88-vdW": -0.23, "RPBE": 0.04}}, "rise_from_the_clean_face_eV": {"rev-vdW-DF2": -0.44, "r²SCAN+rVV10": -0.4, "optB88-vdW": -0.43, "RPBE": -0.22, "range": "0.22 eV, 59% of their mean size (0.04 eV without RPBE)", "signs": "agree"}, "in_rev-vdW-DF2": {"bonded": "F to 1 Ru", "bonded_on_the_clean_face": "no bond to the slab", "bonds_to_the_slab_Å": {"F1–Ru(s)": [2.11]}, "own_bonds_Å": {"F1–H2": 1.07}, "bader_charge_e": 0.07, "bader_charges_e": {"F1": -0.65, "H2": 0.71}, "work_function_eV": {"the_layer_alone": 7.5, "with_it": 7.62}, "wavenumbers_cm-1": "154 266 386 961 1187 1724", "to_the_nearest_spectators_Å": ["H2–F(l) 1.28", "F1–F(l) 2.79", "F1–F(l) 2.86"], "structure_Å": "F1 0.00 0.00 2.06; H2 -0.52 -0.92 2.20; Ru(s) 0.17 0.15 -0.04; F(l) -1.22 -1.97 1.97; F(l) 1.52 -2.33 1.86; F(l) -2.34 1.58 1.58"}, "notes": ["HF* is bound differently on the clean face (no bond to the slab), so the two faces' values are of unlike states."], "notes_on_the_results": {"doubts": ["In rev-vdW-DF2 1 of 6 starts of HF* didn't stay as they were. The lowest of those bonded to a spectator, or changed or pushed off one, 0.31 eV above the given state."]}, "run_times": ["a search for a fragment's layers with the learned potential PET-MAD (88 atoms): 1,569 s on 16 vCPUs (AMD EPYC).", "anneals by molecular dynamics, and relaxations with a learned potential, and not DFT (76 atoms): 120 s on one shared H100.", "relaxations with a learned potential, and not DFT, 2 runs (76 to 78 atoms): 1 to 2 s each on one shared H100.", "rev-vdW-DF2 relaxation of a slab in our DFT code, 10 runs (76 to 78 atoms): 44 to 260 s each on 16 vCPUs (AMD EPYC, Intel Xeon).", "rev-vdW-DF2 single point on a slab in our DFT code, with a search for lower electronic states, 3 runs (76 to 78 atoms): 32 to 389 s each on 16 vCPUs (AMD EPYC, Intel Xeon).", "a search for a fragment's poses with the learned potential PET-MAD (66 atoms): 107 s on 16 vCPUs (AMD EPYC).", "a search for a fragment's poses among spectators with the learned potential PET-MAD (78 atoms): 247 s on 16 vCPUs (AMD EPYC).", "r²SCAN+rVV10 single point on a slab in our DFT code, with a search for lower electronic states, 2 runs (76 to 78 atoms): 122 to 220 s each on 16 vCPUs (AMD EPYC, Intel Xeon).", "optB88-vdW single point on a slab in our DFT code, with a search for lower electronic states, 2 runs (76 to 78 atoms): 39 to 108 s each on 16 vCPUs (AMD EPYC, Intel Xeon).", "RPBE single point on a slab in our DFT code, with a search for lower electronic states, 2 runs (76 to 78 atoms): 35 to 56 s each on 16 vCPUs (AMD EPYC, Intel Xeon).", "rev-vdW-DF2 force constants of an adsorbate by finite differences in our DFT code (78 atoms): 288 s on 16 vCPUs (Intel Xeon)."]}